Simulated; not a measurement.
{"defect": "interstitial O", "place": "0.3 Å into the GaAs from interface 2, the lower cation-terminated (001) face of GaAs under Al₂O₃", "stack": "Al₂O₃ on Ga-terminated GaAs(001)", "series": ["interstitial O in a stack of Al₂O₃ on Ga-terminated GaAs(001), by its depth at interface 2, the lower cation-terminated (001) face of GaAs under Al₂O₃"], "model": "The clean cell has 257 atoms and is 11.3 × 11.3 Å in the plane. It repeats 18 Å of GaAs and 13 Å of amorphous Al₂O₃, with no vacuum. The cell is a periodic stack of 18 Å of GaAs(001), at its own r²SCAN lattice in the plane, and 13 Å of amorphous Al₂O₃, of about 3.2 g/cm³. The channel's two faces have 31 Ga–O and 2 Ga–H bonds. The film has just enough oxygen to close every shell. The learned potentials NEP89 and PET-MAD melted the film and cooled it over about 140 ps, with restraints that kept the faces' chosen bonds, the layers and a small dipole, and kept it from crystallising. It was chosen from several such quenches for a clean gap and a weak field in the channel, in r²SCAN. r²SCAN made and undid 24 defects in it, to let it settle, and relaxed its atoms and its period. A real interface has many local structures, and this is only one model.", "method": "Plane-wave PAW DFT in our DFT code, with waves that fade out about a cutoff of 510 eV and end at 561, the one k-point (¼, ¼, ¼) and 0.01 eV of Gaussian smearing. The meta-GGA r²SCAN and the screened hybrid HSE06 each relaxed all the atoms, at a fixed lattice. The learned potential PET-MAD, which knows no charge, relaxed 80 starts near this site and proposed 31 forms. Rough neutral single points, and then the relaxed states' orbitals, suggested which charges could be stable with the Fermi level between about -1.6 and 2.7 eV on HSE06's scale below. No charge past ±4 was tried, nor past ±2 in a cell that differs from the clean one only by an O atom or an added H. r²SCAN relaxed the likeliest forms, and some that were built by rule, with the charge +2, +1, 0, −1 or −2. In each charge that it held, it also relaxed any new form among the lowest two that another learned potential found from those forms and 32 or more distortions. That search had two rounds, whose starts and forms are counted together, repeats included. The second had more and other distortions, and handed up to twice as many forms to r²SCAN. HSE06 relaxed the lowest of them and further starts, with the charge +2, +1, 0, −1 or −2. Each charge's lowest state was then solved again, in every functional, with a free spin and a search for lower electronic states. A charge counts only if it stays at the defect. Its periodic images are removed by this study's own solution of Komsa and Pasquarello's model, with a Gaussian charge and a fitted dipole between layers of calculated permittivity, lined up at the far atoms. As a check, HSE06 relaxed each state again in a cell of twice the area, without that search. A layer's band edges are calculated apart, in the same functional on a k-mesh, and lined up by the potential at its inner atoms. They are the bulk material's, and lack a thin layer's confinement, though a monolayer's are those of the lone sheet. A crystal's have r²SCAN's shift from spin–orbit coupling, which nothing else has, and a glass's lie in the tails of its bands. No energy has vibrations or temperature.", "known_errors": "Against 10 measured levels of dangling bonds at Si and SiC under SiO₂, HSE06 was 0.58 eV off on average (28% of the gap). That failed our check, as it did no better between like cases than predicting no change. On Si its +1/0 levels were on average 0.31 eV too low (28%), and its 0/−1 levels 0.13 eV too high (12%). On SiC those of a C adatom over a second-layer C, which may not be the measured centre, were 2.01 eV too high (62%). Against 46 measured levels of main-group defects in bulk crystals, placed in the middle of such stacks' channels, HSE06 gave a value for 43, and was 0.13 eV off on average (7% of the gap). That missed our marks, but beat predicting no change between like cases. Against 24 measured levels of transition metals placed likewise, HSE06 was 0.18 eV off on average (13% of the gap). That passed our check. Against 9 measured levels in insulators, which are less surely assigned, HSE06 gave a value for 7, and was 0.54 eV off on average (8% of the insulator's calculated gap), mostly too low. That missed our marks, but beat predicting no change between like cases. Against 36 measured valence offsets at insulators, HSE06 was 0.73 eV off on average (36% of their size), mostly too low. That missed our marks, but beat predicting no change between like cases. HSE06's isotropic hyperfine couplings were a median of 22% from 9 measured ones. That missed our marks, but beat predicting no change between like cases. This stack's HSE06 barrier for holes from GaAs into amorphous Al₂O₃, as a mean over its interfaces, is 0.04 eV (1%) under the median of 3 laboratories' measurements, which span 0.7 eV. This stack's HSE06 barrier for electrons from the valence edge of GaAs into amorphous Al₂O₃, as a mean over its interfaces, is 0.83 eV (24%) under the median of 2 laboratories' measurements. A 4×4 k-mesh moved r²SCAN's formation energies of seven defects by up to 0.03 eV (about 1%) in a stack on Si that is 12 Å wide, and a Si vacancy's by 0.18 eV (about 5%) in one of 11 Å. The search for forms had one round unless the method says two, and it can miss a lower one, above all in a glass. After one round, a harder search put some charge over 0.1 eV lower in r²SCAN in 18 of 70 random defects, by 0.55 eV on average (19% of those formation energies) and up to 1.3. After two, a third round did so in 8 of 50 others, by 0.47 eV on average (23% of those formation energies) and up to 1.0. A state with fewer than two unpaired electrons had our DFT code's light search for lower electronic states, and its standard one lowered none of 180 such states. In 139 defects, VASP's r²SCAN levels on the same structures differed by 0.02 eV on average (0.8% of the first layer's HSE06 gap).", "notes": ["In HSE06 these atoms have left their sites in the clean stack, by up to 2.4 Å: in charge 0, Ga7, O120, O127 and Al252. The energies and levels of such a charge include that rearrangement.", "In HSE06's charge +2 and 0 the added atom has displaced one of the stack's own, which leaves O118 or O120 as the interstitial. ", "In HSE06's charge −2 the added atom has pushed one of the stack's own over 2 Å away. The place given is the added atom's, and the trap may lie several Å from it.", "In HSE06's charge 0 the atoms that have moved or rebonded reach nearly or right across the cell, so that form may need its own periodic images. ", "The defect may have further levels in its own layer's wider gap, since a charge whose orbital lies in the bands of GaAs can't be kept on it here.", "In charge +2 it lies 2.2 Å into the GaAs from interface 2, the lower cation-terminated (001) face of GaAs under Al₂O₃."], "conventions": "Edges, levels and orbitals count from each functional's own valence edge of GaAs, where that layer comes nearest to the defect. A formation energy has the Fermi level there, and exchanges atoms with O₂ molecules. Atoms keep their numbers in the clean stack. The near atoms' places count from the defect's centre, with z across the layers. Each is at its periodic image nearest that, so a bond may cross the cell's edge. An IAO charge is an atom's charge in our DFT code's intrinsic atomic orbitals. A distortion includes any shift of whole layers against each other, which so small a cell can exaggerate.", "band_edges_eV": {"HSE06": {"GaAs": {"valence": 0.0, "conduction": 1.25}, "amorphous Al₂O₃": {"valence": -2.76, "conduction": 2.68}}, "HISS": {"GaAs": {"valence": 0.0, "conduction": 1.62}, "amorphous Al₂O₃": {"valence": -3.25, "conduction": 3.25}}, "TASK": {"GaAs": {"valence": 0.0, "conduction": 1.56}, "amorphous Al₂O₃": {"valence": -2.31, "conduction": 3.8}}, "r²SCAN": {"GaAs": {"valence": 0.0, "conduction": 0.85}, "amorphous Al₂O₃": {"valence": -2.15, "conduction": 2.23}}, "G₀W₀ from HSE06, in the bulk crystal, on HSE06's scale, with no like correction to the defect's levels": {"known_error": "G₀W₀'s edges aren't shown to be better than the hybrids'. It has no vertex terms or vibrations, its gap of Si is 1.41 eV, or 26% over the 1.12 measured at room temperature, and a start from r²SCAN made seven crystals' gaps 6 to 15% narrower.", "GaAs": {"valence": -0.58, "conduction": 0.91}}}, "lowest held charges as the Fermi level rises through the gap of GaAs": {"HSE06": ["+2", "0", "−2"], "HISS": ["+2", "0", "−2"], "TASK": ["+2", "0", "−2"], "r²SCAN": ["0", "−2"]}, "charge_transition_levels": [{"charges": "+2/0", "eV": {"HSE06": 0.09, "HISS": 0.21, "TASK": 0.06, "r²SCAN": -0.19}, "against GaAs": {"in the gap": ["HSE06", "HISS", "TASK"], "under the valence edge": ["r²SCAN"]}, "in_HSE06": {"both_charges_can_be_the_lowest": true, "mass_weighted_distortion_angstrom_root_u": 36.8, "note": "The two charges differ in their bonds, so the distortion and any relaxation energy include that rebonding, which may have a barrier.", "from the edges of GaAs, eV": {"over_valence": 0.09, "under_conduction": 1.16}, "from the edges of amorphous Al₂O₃, eV": {"over_valence": 2.85, "under_conduction": 2.59}}}, {"charges": "0/−2", "eV": {"HSE06": 0.97, "HISS": 1.21, "TASK": 0.57, "r²SCAN": 0.7}, "against GaAs": {"in the gap": ["HSE06", "HISS", "TASK", "r²SCAN"]}, "in_HSE06": {"both_charges_can_be_the_lowest": true, "mass_weighted_distortion_angstrom_root_u": 27.0, "note": "The two charges differ in their bonds, so the distortion and any relaxation energy include that rebonding, which may have a barrier.", "from the edges of GaAs, eV": {"over_valence": 0.97, "under_conduction": 0.28}, "from the edges of amorphous Al₂O₃, eV": {"over_valence": 3.73, "under_conduction": 1.71}}}], "charge_states": [{"charge": "+2", "formation_energy_eV": {"HSE06": -1.86, "HISS": -2.23, "r²SCAN": -1.57}, "in_HSE06": {"net_spin_moment_mu_B": 0, "atoms": [{"atom": "O258", "bonds_angstrom": {"Al166": 1.748, "Ga2": 1.846, "Ga5": 1.962}, "bond_angles_degrees": [112.5, 118.2, 121.1], "iao_charge": -0.81}, {"atom": "Ga5", "bonds_angstrom": {"O125": 1.854, "O258": 1.962, "As13": 2.385, "As12": 2.416}, "bond_angles_degrees": [99.2, 104.9, 108.2, 109.7, 112.9, 120.4], "iao_charge": 0.66, "iao_charge_in_the_clean_stack": 0.66}, {"atom": "O118", "bonds_angstrom": {"As10": 1.812, "Ga2": 1.909, "Ga21": 1.963}, "bond_angles_degrees": [96.2, 125.0, 138.8], "iao_charge": -0.74, "iao_charge_in_the_clean_stack": -0.81}, {"atom": "As10", "bonds_angstrom": {"O118": 1.812, "O122": 1.824, "Ga20": 2.481, "Ga7": 2.508}, "bond_angles_degrees": [87.6, 101.0, 101.6, 102.1, 117.4, 134.9], "iao_charge": 0.95, "iao_charge_in_the_clean_stack": -0.12}, {"atom": "Ga21", "bonds_angstrom": {"O118": 1.963, "As29": 2.413, "As26": 2.417, "As13": 2.42}, "bond_angles_degrees": [98.7, 100.9, 109.8, 112.0, 116.7, 117.3], "iao_charge": 0.33, "iao_charge_in_the_clean_stack": 0.08}, {"atom": "Al166", "bonds_angstrom": {"O258": 1.748, "O173": 1.764, "O249": 1.767, "O161": 1.769}, "bond_angles_degrees": [86.8, 105.2, 110.5, 111.4, 113.5, 126.2], "iao_charge": 1.34, "iao_charge_in_the_clean_stack": 1.34}], "new_bonds_angstrom": {"Ga2–O258": 1.85, "Ga5–O258": 1.96, "As10–O118": 1.81, "As10–O122": 1.82, "Ga21–O118": 1.96, "Al166–O258": 1.75}, "broken_bonds_angstrom": {"Ga5–O118": 3.7, "As10–Ga21": 3.53, "O118–Al166": 4.35}, "largest_move_of_a_host_atom_angstrom": {"within 5 Å": 2.8, "beyond": 0.39}, "included_correction_for_periodic_images_eV": 0.19, "near_atoms_angstrom": {"O120": [0.44, 1.01, 0.82], "Al252": [0.71, 1.63, -0.83], "Ga6": [1.66, -0.29, 1.36], "O126": [1.92, -1.42, -0.18], "O225": [-0.22, 1.23, -2.27], "O186": [2.4, 1.22, -1.19], "O258": [-2.38, -1.46, 1.02], "Ga7": [-0.56, 2.65, 1.27], "O127": [-0.42, 2.96, -0.51], "O161": [-1.97, -1.6, -1.84], "Al230": [2.7, -0.61, -1.6], "O125": [-0.31, -3.22, 0.01], "Ga5": [-1.07, -2.78, 1.64], "O187": [1.64, -0.47, -3.0], "As13": [0.54, -1.64, 2.99], "Al166": [-3.17, -1.63, -0.53], "O118": [-2.16, 0.4, 3.18], "As10": [-2.66, 1.99, 2.47], "Ga2": [-3.47, -0.65, 2.27], "O122": [-3.92, 1.08, 1.51], "Ga21": [-0.84, -0.3, 4.46], "O173": [-4.45, -0.45, -0.81], "O249": [-3.28, -3.37, -0.81], "As12": [-2.36, -4.4, 2.87], "As29": [0.53, 1.33, 5.6], "As26": [-2.32, -1.65, 5.81], "Ga20": [-4.0, 2.97, 4.31]}}, "change of HSE06's formation energy in a cell of twice the area, eV": 0.05, "higher_forms_without_the_electronic_search": {"r²SCAN": [{"eV_higher": 0.27, "net_spin_moment_mu_B": 0, "new_bonds_angstrom": {"Ga2–O258": 1.86, "Ga5–O258": 1.99, "As10–O118": 1.82, "As10–O122": 1.85, "Ga21–O118": 1.96, "Al166–O171": 1.83, "Al166–O258": 1.77, "Al193–O249": 2.26}, "broken_bonds_angstrom": {"Ga5–O118": 3.64, "As10–Ga21": 3.5, "O118–Al166": 3.99, "Al166–O249": 3.59, "O186–Al205": 2.59, "O228–Al235": 2.6}}]}}, {"charge": "0", "formation_energy_eV": {"HSE06": -1.68, "HISS": -1.81, "r²SCAN": -1.95}, "in_HSE06": {"net_spin_moment_mu_B": 0, "atoms": [{"atom": "O258", "bonds_angstrom": {"Al252": 1.803, "Ga7": 1.84, "Ga6": 1.902}, "bond_angles_degrees": [112.1, 118.6, 127.1], "iao_charge": -0.79}, {"atom": "Ga6", "bonds_angstrom": {"O120": 1.793, "O126": 1.859, "O258": 1.902, "As13": 2.38}, "bond_angles_degrees": [91.1, 106.6, 109.1, 114.4, 116.7, 116.8], "iao_charge": 0.9, "iao_charge_in_the_clean_stack": 0.66}, {"atom": "As14", "bonds_angstrom": {"O120": 1.766, "Ga3": 2.512, "Ga24": 2.527, "Ga17": 2.532}, "bond_angles_degrees": [92.6, 106.3, 107.7, 107.9, 118.6, 124.3], "iao_charge": 0.48, "iao_charge_in_the_clean_stack": -0.1}, {"atom": "Ga7", "bonds_angstrom": {"O127": 1.801, "O258": 1.84, "O118": 2.072, "As10": 2.356}, "bond_angles_degrees": [92.3, 92.5, 96.3, 97.0, 124.2, 137.7], "iao_charge": 0.87, "iao_charge_in_the_clean_stack": 0.69}, {"atom": "As15", "bonds_angstrom": {"Ga23": 2.457, "Ga24": 2.469, "Ga8": 2.481}, "bond_angles_degrees": [98.1, 98.6, 106.6], "iao_charge": -0.23, "iao_charge_in_the_clean_stack": -0.14}, {"atom": "O120", "bonds_angstrom": {"As14": 1.766, "Ga6": 1.793}, "bond_angles_degrees": [138.2], "iao_charge": -0.78, "iao_charge_in_the_clean_stack": -0.83}, {"atom": "Al252", "bonds_angstrom": {"O225": 1.758, "O187": 1.767, "O161": 1.803, "O258": 1.803}, "bond_angles_degrees": [95.7, 108.1, 109.6, 112.1, 114.5, 115.9], "iao_charge": 1.36, "iao_charge_in_the_clean_stack": 1.36}, {"atom": "O127", "bonds_angstrom": {"Al132": 1.771, "Ga7": 1.801, "Al195": 2.032}, "bond_angles_degrees": [94.4, 122.0, 135.7], "iao_charge": -0.84, "iao_charge_in_the_clean_stack": -0.84}], "new_bonds_angstrom": {"Ga6–O258": 1.9, "Ga7–O118": 2.07, "Ga7–O258": 1.84, "As14–O120": 1.77, "O124–Al235": 1.8, "O127–Al195": 2.03, "Al133–O225": 2.08, "O161–Al252": 1.8, "O171–Al193": 1.87, "O187–Al252": 1.77, "Al252–O258": 1.8}, "broken_bonds_angstrom": {"Ga6–As14": 3.33, "Ga7–As15": 4.13, "Ga7–O120": 4.33, "O120–Al252": 4.46, "O127–Al252": 2.76, "Al148–O232": 2.76, "O161–Al235": 3.23, "O186–Al252": 2.94, "O187–Al205": 2.42, "O228–Al235": 3.16}, "largest_move_of_a_host_atom_angstrom": {"within 5 Å": 2.42, "beyond": 0.62}, "included_correction_for_periodic_images_eV": -0.04, "near_atoms_angstrom": {"O258": [0.0, 0.0, 0.0], "Al252": [-0.37, -0.3, -1.74], "Ga7": [-1.46, 0.66, 0.91], "Ga6": [1.45, -0.7, 1.0], "O126": [1.87, -1.89, -0.37], "O127": [-2.4, 1.14, -0.55], "O118": [-2.36, -1.2, 1.0], "O225": [-0.53, 1.26, -2.54], "O161": [-1.86, -1.29, -1.88], "O186": [2.28, 1.0, -1.67], "O187": [0.99, -0.86, -2.73], "O120": [2.85, 0.39, 1.28], "Al230": [2.63, -0.81, -1.78], "Ga5": [-1.21, -2.67, 1.69], "As13": [0.53, -1.64, 2.99], "Al166": [-3.1, -1.44, -0.6], "O125": [-0.59, -3.5, 0.07], "Al132": [-2.12, 2.16, -1.97], "As10": [-1.98, 1.34, 3.1], "As14": [3.49, 1.4, 2.57], "Al195": [-4.39, 1.54, -0.46], "As15": [0.42, 4.02, 2.41], "Ga24": [1.87, 2.76, 3.96], "Ga3": [4.6, 2.97, 0.95], "Ga8": [2.17, 5.41, 1.34], "Ga17": [4.73, -0.09, 4.19], "Ga23": [-0.71, 5.46, 4.06]}}, "higher_forms_without_the_electronic_search": {"HSE06": [{"eV_higher": 0.06, "net_spin_moment_mu_B": 0, "new_bonds_angstrom": {"Ga6–O258": 1.85, "Ga7–O258": 1.97, "As14–O120": 1.76, "Al252–O258": 1.76}, "broken_bonds_angstrom": {"Ga6–As14": 3.18, "Ga7–O120": 4.53, "O120–Al252": 3.92}}], "r²SCAN": [{"eV_higher": 0.16, "net_spin_moment_mu_B": 0, "new_bonds_angstrom": {"Ga6–O258": 1.85, "Ga7–O258": 1.97, "As14–O120": 1.77, "Al252–O258": 1.76}, "broken_bonds_angstrom": {"Ga6–As14": 3.17, "Ga7–O120": 4.56, "O120–Al252": 3.9}}, {"eV_higher": 0.72, "net_spin_moment_mu_B": 0, "new_bonds_angstrom": {"Ga6–O258": 1.78, "Ga7–O124": 2.03, "Ga7–O171": 2.09, "As14–O120": 1.77, "Al252–O258": 1.69}, "broken_bonds_angstrom": {"Ga6–As14": 3.19, "Ga7–As15": 3.05, "Ga7–O120": 5.9, "O120–Al252": 3.71}}, {"eV_higher": 0.83, "net_spin_moment_mu_B": 0, "new_bonds_angstrom": {"Ga2–O258": 1.92, "Ga5–O258": 1.94, "As10–O118": 1.85, "Ga21–O118": 1.91, "Al166–O258": 1.74}, "broken_bonds_angstrom": {"Ga2–As10": 3.17, "Ga5–O118": 3.5, "As10–Ga21": 2.96, "O118–Al166": 4.37}}, {"eV_higher": 0.99, "net_spin_moment_mu_B": 0, "new_bonds_angstrom": {"Ga2–O258": 1.95, "Ga5–O258": 1.94, "As10–O118": 1.76, "Ga21–O118": 1.83, "Al166–O258": 1.74}, "broken_bonds_angstrom": {"Ga2–O118": 3.53, "Ga5–O118": 4.63, "As10–Ga21": 3.2, "O118–Al166": 5.78}}, {"eV_higher": 1.53, "net_spin_moment_mu_B": 0, "new_bonds_angstrom": {"Ga2–O258": 1.91, "Ga5–O258": 1.94, "As10–O118": 1.9, "Ga21–O118": 1.89, "Al166–O258": 1.74}, "broken_bonds_angstrom": {"Ga5–O118": 3.58, "As10–Ga21": 3.48, "O118–Al166": 4.31}}, {"eV_higher": 1.61, "net_spin_moment_mu_B": 0, "new_bonds_angstrom": {"Ga2–O258": 1.88, "Ga5–O258": 1.88, "As10–O118": 1.85, "Ga21–O118": 1.95, "O124–Al238": 1.93, "Al166–O183": 1.78, "O174–Al243": 1.97, "Al235–O258": 2.03}, "broken_bonds_angstrom": {"Ga2–As10": 3.23, "Ga5–O118": 3.23, "O118–Al166": 5.16, "Al136–O174": 2.57, "Al148–O232": 2.38, "O183–Al238": 3.32, "O228–Al235": 3.05}}, {"eV_higher": 3.36, "net_spin_moment_mu_B": 0, "new_bonds_angstrom": {"O120–O258": 1.53, "Al252–O258": 1.79}}]}}, {"charge": "−2", "formation_energy_eV": {"HSE06": 0.26, "HISS": 0.61, "r²SCAN": -0.55}, "in_HSE06": {"net_spin_moment_mu_B": 0, "atoms": [{"atom": "O258", "bonds_angstrom": {"Al252": 1.781, "Ga6": 1.824, "Ga7": 1.981}, "bond_angles_degrees": [85.0, 117.9, 145.4], "iao_charge": -0.83}, {"atom": "Ga6", "bonds_angstrom": {"O258": 1.824, "O126": 1.936, "As13": 2.389, "As14": 2.584}, "bond_angles_degrees": [98.7, 104.5, 107.0, 107.5, 108.9, 127.7], "iao_charge": 0.67, "iao_charge_in_the_clean_stack": 0.66}, {"atom": "O120", "bonds_angstrom": {"Al252": 1.725, "Ga7": 1.843}, "bond_angles_degrees": [91.0], "iao_charge": -0.9, "iao_charge_in_the_clean_stack": -0.83}, {"atom": "Ga7", "bonds_angstrom": {"O120": 1.843, "O127": 1.884, "O258": 1.981, "As10": 2.412}, "bond_angles_degrees": [83.7, 98.2, 99.1, 105.5, 105.7, 152.5], "iao_charge": 0.86, "iao_charge_in_the_clean_stack": 0.69}, {"atom": "As15", "bonds_angstrom": {"Ga23": 2.431, "Ga24": 2.459, "Ga8": 2.497}, "bond_angles_degrees": [100.9, 104.1, 109.9], "iao_charge": -0.13, "iao_charge_in_the_clean_stack": -0.14}, {"atom": "O127", "bonds_angstrom": {"Al132": 1.788, "Ga7": 1.884, "Al195": 1.967}, "bond_angles_degrees": [97.1, 112.2, 136.3], "iao_charge": -0.85, "iao_charge_in_the_clean_stack": -0.84}, {"atom": "Al252", "bonds_angstrom": {"O120": 1.725, "O258": 1.781, "O225": 1.785, "O186": 1.788}, "bond_angles_degrees": [93.5, 102.5, 103.5, 104.8, 112.4, 139.2], "iao_charge": 1.3, "iao_charge_in_the_clean_stack": 1.36}], "new_bonds_angstrom": {"Ga6–O258": 1.82, "Ga7–O258": 1.98, "O127–Al195": 1.97, "O171–Al185": 1.85, "Al252–O258": 1.78}, "broken_bonds_angstrom": {"Ga6–O120": 4.11, "Ga7–As15": 3.08, "O127–Al252": 3.14}, "largest_move_of_a_host_atom_angstrom": {"within 5 Å": 2.43, "beyond": 1.17}, "included_correction_for_periodic_images_eV": 0.21, "near_atoms_angstrom": {"O258": [0.31, 0.66, 0.61], "Al252": [0.73, 1.7, -0.77], "Ga6": [1.63, -0.38, 1.33], "Ga7": [-1.09, 2.01, 0.98], "O126": [1.96, -1.53, -0.19], "O225": [-0.25, 1.35, -2.22], "O127": [-2.37, 1.47, -0.29], "O186": [2.38, 1.19, -1.25], "O118": [-2.43, -1.31, 1.03], "O120": [-0.06, 3.08, -0.1], "O161": [-1.94, -1.64, -1.89], "Al230": [2.66, -0.65, -1.61], "O125": [-0.37, -3.2, 0.03], "Ga5": [-1.17, -2.62, 1.64], "O187": [1.54, -0.53, -2.99], "Al132": [-2.0, 2.11, -1.92], "As13": [0.54, -1.64, 3.04], "Al166": [-3.12, -1.47, -0.56], "As10": [-2.02, 1.4, 3.12], "As14": [3.3, 1.22, 2.49], "Al195": [-4.33, 1.52, -0.45], "As15": [0.49, 4.13, 2.56], "Ga24": [1.95, 2.76, 3.98], "Ga8": [2.18, 5.5, 1.32], "Ga23": [-0.72, 5.54, 4.13]}}, "change of HSE06's formation energy in a cell of twice the area, eV": 0.0, "higher_forms_without_the_electronic_search": {"r²SCAN": [{"eV_higher": 0.46, "net_spin_moment_mu_B": 0, "new_bonds_angstrom": {"Ga5–O258": 1.87, "Ga6–O258": 1.95, "O171–Al185": 2.05, "Al252–O258": 1.78}, "broken_bonds_angstrom": {"Ga5–As12": 3.23, "Ga6–O126": 3.04, "Al230–O232": 2.52}}, {"eV_higher": 0.69, "net_spin_moment_mu_B": 0, "new_bonds_angstrom": {"Ga5–O258": 1.78, "Al133–O225": 2.11, "Al252–O258": 1.72}, "broken_bonds_angstrom": {"Ga5–As12": 3.43, "O228–Al235": 2.61}}, {"eV_higher": 0.84, "net_spin_moment_mu_B": 0, "new_bonds_angstrom": {"Ga6–O258": 1.83, "Al133–O225": 2.1, "Al252–O258": 1.74}, "broken_bonds_angstrom": {"Ga6–As14": 3.13}}, {"eV_higher": 0.94, "net_spin_moment_mu_B": 0, "new_bonds_angstrom": {"Ga6–O258": 1.88, "Al133–O225": 2.29, "O171–Al185": 2.09, "Al230–O258": 2.05, "Al252–O258": 1.75}, "broken_bonds_angstrom": {"Al230–O232": 2.45}}]}}], "to_add_to_HSE06's_formation_energies_eV": {"with O from amorphous Al₂O₃ that is in equilibrium with the element Al": 5.0}, "charges_tried_and_not_held": {"HSE06": {"+1": "a hole lay in the stack's own filled states, wholly or in part", "−1": "the charge or a change of bonds went elsewhere in the stack"}, "r²SCAN": {"−1": "a hole lay in the stack's own filled states, wholly or in part"}}, "agreement_of_the_functionals": {"formation_energies_of_one_sign": "2 of 3"}, "run_times": ["r²SCAN relaxation in our DFT code, 18 runs (257 to 258 atoms): 99 to 1,265 s each on 16 vCPUs (AMD EPYC, AMD EPYC 9755, Intel Xeon, Intel Xeon Platinum 8259CL, Intel Xeon Platinum 8488C).", "search of the defect's forms with the learned potential PET-MAD, 2 runs (258 atoms): 324 to 368 s each on 16 vCPUs (Intel Xeon).", "r²SCAN single point with a search for lower states in our DFT code (257 atoms): 109 s on 32 vCPUs (AMD EPYC).", "r²SCAN rough single points on the proposed forms in our DFT code, 8 runs (258 atoms): 190 to 334 s each on 16 vCPUs (AMD EPYC, AMD EPYC 9755, Intel Xeon).", "relaxations with a learned potential, and not DFT, 8 runs (258 atoms): 6 to 18 s each on one shared H100.", "r²SCAN relaxation in our DFT code, 13 runs (257 to 258 atoms): 13 to 24 s each on one H100.", "r²SCAN single point with a search for lower states in our DFT code, 6 runs (258 atoms): 15 to 23 s each on one H100.", "HSE06 relaxation in our DFT code, 2 runs (257 to 514 atoms): 25 to 57 s each on one H200.", "HSE06 single point with a search for lower states in our DFT code (257 atoms): 46 s on one H200.", "HSE06 relaxation in our DFT code, 11 runs (258 to 515 atoms): 19 to 59 s each on one H100.", "HSE06 single point with a search for lower states in our DFT code, 3 runs (258 atoms): 48 to 50 s each on one H100.", "HISS single point with a search for lower states in our DFT code, 3 runs (258 atoms): 62 to 65 s each on one H100.", "HISS single point with a search for lower states in our DFT code (257 atoms): 120 s on one H200.", "TASK single point with a search for lower states in our DFT code, 3 runs (258 atoms): 15 s each on one H100.", "TASK single point with a search for lower states in our DFT code (257 atoms): 106 s on 32 vCPUs (AMD EPYC)."]}